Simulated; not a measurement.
{"material": "amorphous Ta₃₉Al₃₇Zr₂₄ oxide", "family": "amorphous high-κ oxides", "design": {"base": "Zr", "second": "Al", "second_percent": 37, "third": "Ta", "third_percent": 39, "fourth": null, "fourth_percent": 0, "nitrogen": 0}, "nominal_atomic_percent": {"Al": 12.29, "O": 66.78, "Ta": 12.96, "Zr": 7.97}, "method": "One cell of this glass, which learned potentials quenched from the melt and DFT then relaxed. One cell's values scatter about the glass's. Springs kept the hot anions from pairing. So fast a quench leaves more disorder than a real glass has, and the composition may really crystallise or unmix. VASP then calculated the cells in r²SCAN+rVV10 at one k-point, without spin. A cell counts as relaxed if no force is over 0.15 eV/Å. A learned potential proposes how the ions follow a strain or a field, and directions in which it slides are pinned. That can leave one cell's modulus a fifth too high. The moduli are Voigt's averages, an upper bound. Neighbours are counted within 1.32 times the cation's usual distance to its three nearest anions, and their means are over the cations. The mean bond length averages each kind of bond's median. The formation energy is from the elements' crystals and molecules, whose runs had their own cutoff and k-meshes, with no correction. The electrons' responses are plain r²SCAN's. The spectrum is of independent electrons on a finer mesh, with the empty bands raised by HSE06's shift. Tauc's line is fitted where α is 30,000 to 200,000 per cm, and no gap is given where it ends well below the cells' lowest transitions. The index is at 633 nm, from ε∞ in a finite field, with that spectrum's dispersion.", "check_against_measurements": {"summary": "Against measurements on dense films and bulk glasses of oxides and oxynitrides, this method's mean error, and its root-mean-square error in a change, were: density 1% low and 5% (45 cases); Young's modulus 18% low and 21% (29 cases); index 1% high and 3% (34 cases); dielectric constant κ 3% low and 37% (76 cases); Tauc gap 13% low and 23% (31 cases, and 1 with no value). Over amorphous materials of all sorts, they were 1% high and 2% for 50 bond lengths, and 1% high and 13% for 53 coordination numbers. No formation energy or thermal conductivity was compared.", "properties": {"density": {"bar": "met", "least_change_taken_as_resolved": "12%"}, "Young's modulus": {"bar": "missed, with an error in a change of 21% (23% among films), against a bar of 11% and 64% for predicting no change", "least_change_taken_as_resolved": "26%"}, "refractive index": {"bar": "missed, with an error in a change of 4.1% among films, against a bar of 3.5% and 19% for predicting no change", "least_change_taken_as_resolved": "7%"}, "dielectric constant κ": {"bar": "missed, with an error in a change of 37% (45% among films), against a bar of 15% and 90% for predicting no change", "least_change_taken_as_resolved": "57%"}, "Tauc gap": {"bar": "missed, with an error in a change of 23%, against a bar of 9% and 39% for predicting no change", "least_change_taken_as_resolved": "26%"}, "mean bond length": {"bar": "missed, with an error in a change of 2.7% among films, against a bar of 2% and 22% for predicting no change", "least_change_taken_as_resolved": "4%"}, "mean coordination number": {"bar": "missed, with an error in a change of 13% (15% among films), against a bar of 10% and 69% for predicting no change", "least_change_taken_as_resolved": "17%"}}}, "atoms_in_the_cell": {"Al": 13, "O": 68, "Ta": 13, "Zr": 8}, "density_g_per_cm3": 5.851, "youngs_modulus_gpa": 120.448, "mean_coordination": 5.529, "mean_bond_length_angstrom": 1.978, "formation_energy_ev_per_atom": -3.217, "static_dielectric_constant": 14.278, "refractive_index": 1.969, "tauc_gap_ev": 4.915, "bulk_modulus_gpa": 110.886, "shear_modulus_gpa": 45.66, "electronic_dielectric_constant": 3.754, "hse06_gap_between_levels_at_gamma_ev": 4.901, "failures": [], "structure_from_the_learned_potential": {"cubic_cell_side_angstrom": 10.883, "positions_angstrom": {"Al": [[4.378, 6.778, 9.249], [4.864, 1.558, 1.785], [9.922, 3.63, 0.694], [8.078, 7.908, 2.312], [6.907, 0.042, 3.689], [3.241, 4.04, 2.268], [0.425, 3.288, 7.548], [10.499, 5.472, 6.257], [9.052, 10.174, 8.19], [1.749, 7.875, 4.481], [10.276, 7.195, 0.047], [5.559, 4.918, 6.852], [6.063, 10.432, 6.702]], "O": [[10.233, 0.002, 6.517], [1.918, 5.354, 1.886], [7.054, 2.256, 6.255], [9.666, 0.412, 9.455], [5.502, 1.783, 0.146], [9.198, 2.765, 4.666], [5.356, 0.2, 8.268], [10.646, 9.722, 2.937], [0.571, 6.597, 4.07], [6.981, 1.729, 3.077], [4.463, 5.975, 7.689], [9.946, 4.693, 7.796], [6.938, 4.56, 7.875], [0.744, 0.382, 0.884], [7.455, 9.499, 2.793], [7.272, 7.028, 3.605], [3.217, 1.554, 5.19], [2.884, 7.84, 8.334], [6.767, 3.878, 4.364], [2.541, 9.091, 0.224], [10.288, 9.115, 0.369], [9.013, 8.57, 5.119], [2.974, 3.47, 0.526], [2.207, 8.587, 2.879], [1.047, 9.228, 5.392], [7.426, 4.594, 2.095], [4.636, 3.69, 6.084], [10.033, 4.225, 2.565], [1.527, 4.042, 8.688], [5.96, 6.158, 5.569], [7.457, 1.993, 9.017], [8.599, 0.268, 4.464], [7.261, 8.156, 0.731], [3.162, 1.075, 1.61], [8.734, 3.937, 10.294], [9.501, 7.007, 1.908], [0.675, 0.912, 4.562], [3.251, 7.36, 5.115], [6.164, 8.757, 6.025], [9.648, 2.371, 7.543], [5.081, 10.076, 10.64], [5.403, 0.006, 2.509], [1.403, 1.886, 6.981], [4.822, 8.125, 1.867], [0.903, 7.38, 1.223], [1.546, 9.911, 8.199], [8.84, 6.939, 9.982], [4.628, 2.956, 2.879], [2.831, 0.851, 9.645], [5.953, 6.444, 10.015], [10.657, 5.307, 0.394], [5.153, 8.372, 8.698], [7.579, 9.611, 9.21], [7.823, 10.795, 7.01], [3.245, 6.249, 10.536], [0.685, 6.791, 6.693], [4.262, 5.552, 2.461], [9.124, 2.163, 1.477], [0.534, 2.896, 0.06], [0.62, 4.01, 5.857], [10.041, 8.734, 8.105], [8.966, 5.919, 5.54], [5.846, 0.335, 5.115], [0.665, 6.904, 9.613], [3.715, 9.894, 6.794], [7.598, 7.238, 7.582], [2.035, 3.381, 3.399], [7.472, 0.017, 0.508]], "Ta": [[1.086, 9.38, 1.422], [7.665, 7.252, 5.719], [8.691, 1.511, 6.09], [0.855, 7.974, 8.109], [5.945, 9.479, 1.307], [8.23, 3.142, 3.055], [2.124, 1.687, 0.226], [10.149, 9.999, 4.746], [7.257, 7.679, 9.476], [0.097, 5.853, 2.44], [1.59, 2.483, 4.928], [6.433, 0.694, 9.838], [8.399, 3.679, 8.538]], "Zr": [[9.51, 0.257, 0.418], [5.311, 2.361, 4.884], [4.411, 7.785, 6.584], [6.088, 5.418, 3.35], [1.613, 4.872, 10.381], [3.126, 7.126, 1.496], [1.859, 10.867, 6.464], [3.617, 9.818, 9.004]]}}, "structure_relaxed_by_dft": {"cubic_cell_side_angstrom": 10.866, "positions_angstrom": {"Al": [[4.376, 6.762, 9.231], [4.857, 1.534, 1.789], [9.9, 3.628, 0.702], [8.07, 7.895, 2.31], [6.89, 0.043, 3.681], [3.228, 4.021, 2.264], [0.41, 3.281, 7.547], [10.472, 5.468, 6.261], [9.051, 10.174, 8.147], [1.773, 7.896, 4.452], [10.269, 7.187, 0.054], [5.535, 4.894, 6.839], [6.021, 10.405, 6.695]], "O": [[10.18, 10.855, 6.535], [1.911, 5.327, 1.868], [7.023, 2.291, 6.277], [9.64, 0.416, 9.44], [5.501, 1.768, 0.159], [9.168, 2.769, 4.667], [5.344, 0.192, 8.265], [10.648, 9.719, 2.923], [0.6, 6.621, 4.053], [6.948, 1.72, 3.052], [4.449, 5.962, 7.67], [9.93, 4.692, 7.797], [6.902, 4.58, 7.878], [0.744, 0.382, 0.863], [7.456, 9.488, 2.79], [7.253, 7.037, 3.607], [3.187, 1.512, 5.187], [2.891, 7.829, 8.318], [6.745, 3.864, 4.35], [2.557, 9.076, 0.183], [10.293, 9.096, 0.351], [9.015, 8.562, 5.115], [2.993, 3.464, 0.523], [2.233, 8.597, 2.852], [1.07, 9.238, 5.376], [7.414, 4.623, 2.098], [4.593, 3.683, 6.06], [10.003, 4.211, 2.566], [1.534, 4.016, 8.679], [5.957, 6.131, 5.561], [7.437, 1.996, 9.005], [8.577, 0.276, 4.457], [7.262, 8.139, 0.734], [3.156, 1.043, 1.598], [8.72, 3.931, 10.284], [9.496, 7.01, 1.912], [0.614, 0.924, 4.552], [3.259, 7.351, 5.09], [6.164, 8.738, 5.999], [9.622, 2.371, 7.539], [5.076, 10.055, 10.631], [5.379, 10.845, 2.528], [1.386, 1.885, 6.956], [4.836, 8.075, 1.878], [0.917, 7.366, 1.228], [1.565, 9.901, 8.18], [8.84, 6.915, 9.969], [4.599, 2.928, 2.877], [2.844, 0.859, 9.608], [5.952, 6.43, 9.995], [10.635, 5.308, 0.407], [5.158, 8.354, 8.68], [7.566, 9.605, 9.199], [7.778, 10.788, 7.002], [3.25, 6.237, 10.517], [0.685, 6.78, 6.686], [4.24, 5.527, 2.47], [9.1, 2.157, 1.473], [0.543, 2.91, 0.083], [0.605, 4.014, 5.851], [10.035, 8.723, 8.12], [8.957, 5.903, 5.511], [5.839, 0.34, 5.113], [0.675, 6.882, 9.604], [3.755, 9.876, 6.771], [7.609, 7.248, 7.567], [2.032, 3.364, 3.397], [7.46, 0.005, 0.522]], "Ta": [[1.109, 9.372, 1.396], [7.661, 7.248, 5.695], [8.654, 1.516, 6.088], [0.864, 7.963, 8.101], [5.941, 9.454, 1.314], [8.199, 3.146, 3.052], [2.132, 1.692, 0.212], [10.14, 10.011, 4.728], [7.258, 7.667, 9.459], [0.097, 5.844, 2.444], [1.558, 2.481, 4.933], [6.43, 0.679, 9.824], [8.365, 3.684, 8.528]], "Zr": [[9.49, 0.252, 0.423], [5.276, 2.347, 4.876], [4.414, 7.765, 6.568], [6.068, 5.426, 3.35], [1.609, 4.87, 10.364], [3.137, 7.093, 1.497], [1.909, 10.851, 6.45], [3.618, 9.798, 9.018]]}}, "run_times": ["melt and quench on the learned potential PET-MAD-S 1.6 (with VASP's single points, to correct its pressure), 6 runs (96 to 103 atoms): 7,172 to 8,355 s each on 4 vCPUs (AMD EPYC).", "r²SCAN+rVV10 relaxation in VASP, 6 runs (96 to 103 atoms): 369 to 937 s each on 16 vCPUs (AMD EPYC).", "r²SCAN response to a field in VASP, 4 runs (96 to 103 atoms): 1,118 to 2,186 s each on 16 vCPUs (AMD EPYC, Intel Xeon).", "r²SCAN+rVV10 force constants in VASP, 4 runs (96 to 103 atoms): 511 to 728 s each on 16 vCPUs (AMD EPYC, Intel Xeon).", "r²SCAN+rVV10 elastic constants in VASP, 6 runs (96 to 103 atoms): 882 to 1,330 s each on 16 vCPUs (AMD EPYC).", "HSE06 levels in VASP, 4 runs (96 to 103 atoms): 130 to 225 s each on 16 vCPUs (AMD EPYC, Intel Xeon).", "r²SCAN optical spectrum in VASP, 4 runs (96 to 103 atoms): 420 to 864 s each on 16 vCPUs (AMD EPYC, Intel Xeon)."]}